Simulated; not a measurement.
{"formula": "Na4Pu3HfS8", "space_group": "R-3m", "property": "plasma frequency and Fermi velocity", "method": {"name": "r²SCAN", "program": "The DFT code and BoltzTraP2 26.3.1", "known_error": "In our tests on 28 metals, its plasma frequencies missed the measured ones by 13% in the median and were mostly too high, most of all in the magnets Fe and FeSn, at 1.7 and 2.6 times the measured."}, "notes": ["BoltzTraP2 interpolated the bands from 417 irreducible k-points. The sums over the Fermi surface are at 300 K, without spin–orbit coupling. The plasma frequency is Drude's, unscreened. All electrons are taken to have one mean free path λ, which isn't calculated. Correlations that make electrons heavier are left out.", "In reality an actinide's 5f bands are much changed by spin–orbit coupling and by correlation, which are left out, so these figures are only a rough guide wherever those bands reach the Fermi level.", "These are the figures of the magnetic order that is given, and can change much with that order.", "The remaining notes are on the crystal's structure and ground state.", "A partly filled 5f shell has several states in r²SCAN, and a calculation can end in one that is up to 0.1 eV per atom above the lowest, with another gap and another ranking of the magnetic orders. In our tests, r²SCAN's volumes for metals with moments on plutonium ran from 6% too small to 10% too large.", "The ground state's moments on plutonium are the spins alone, without the orbital moments that spin–orbit coupling brings. The real moments on plutonium, and their order, may be quite different, and in many such metals they vanish.", "DFT can miss strong correlation in the 5f bands of plutonium, so the real states at the Fermi level may be quite different.", "r²SCAN can give a metal moments that are too large, or that the real one lacks, and can choose the wrong order."], "caution": "The crystal's structure or ground state is in some doubt; see the notes after the results.", "values": {"plasma_frequency_eV": 0.56, "rms_fermi_velocity_1e5_m_per_s": 0.72, "resistivity_times_mean_free_path_1e-16_ohm_m2": 136, "lowest_plasma_frequency_eV": 0.28, "highest_plasma_frequency_eV": 0.65, "resistivity_times_mean_free_path_along_best_axis_1e-16_ohm_m2": 99.5, "resistivity_times_mean_free_path_along_worst_axis_1e-16_ohm_m2": 528, "spin_polarisation_of_current_percent": 100}, "structure": {"cell": {"a": 8.009, "c": 19.781}, "sites": [["Na", "3a", 0, 0, 0], ["Na", "9e", 0.5, 0, 0], ["Pu", "9d", 0.5, 0, 0.5], ["Hf", "3b", 0, 0, 0.5], ["S", "6c", 0, 0, 0.246], ["S", "18h", 0.1543, 0.8457, 0.5746]], "relaxed_in": "r²SCAN", "starting_structure": "a calculated one from the Alexandria database"}, "ground_state": {"method": "r²SCAN", "program": "dft", "energy_above_hull_meV_per_atom": 18, "magnetic_order": "ferromagnetic", "kind_of_order_is_decided_in_this_method": false}, "notes_on_the_results": {"notes": ["The plasma frequency is 0.65 eV in the ab plane and 0.28 along c, with a root mean square of 0.56.", "The resistivity times λ is 99.5 × 10⁻¹⁶ Ω m² in the ab plane and 528 along c, with a harmonic mean of 136.", "The mean plasma frequency is 0.56 eV for the majority spin and 0.00 eV for the minority spin, which add in squares. In these sums the two spins have 0.52 and 0.00 states per eV and atom. With one relaxation time, the current's spin polarisation is 100%, in favour of the majority spin.", "The remaining notes are on the crystal's structure and ground state.", "The magnetic order is undecided, since the lowest states are too close to rank with confidence.", "Spin–orbit coupling takes the ground state's density of states at the Fermi level from 0.50 to 0.75 per eV per atom. So large a change may come from a sharp peak, and is then unreliable."]}, "run_times": {"this_property": ["r²SCAN single point with band energies, 7 runs (16 atoms, 784 k-points, spin-polarised): from 2.6 min (bands at 65 k-points) to 6.6 min (bands at 417 k-points) on 16 vCPUs (Intel Xeon), summing to 32 min.", "BoltzTraP2, band interpolation and Boltzmann transport, 4 runs (16 atoms): from 3 s (12 bands, 32 irreducible k-points) to 6 s (13 bands, 417 irreducible k-points) on 4 vCPUs, summing to 16 s.", "Together these used 8.5 vCPU-hours."]}}